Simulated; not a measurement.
{"formula": "La12Ni6Zn", "space_group": "Im-3", "property": "orbital make-up of the electronic states", "method": {"name": "r²SCAN, with Löwdin's projections of the states", "program": "our DFT code", "known_error": "In our tests on 61 crystals, our DFT code and VASP agreed within 0.05 eV on a centre and 1 point on a share nine times in ten, but another choice of orbitals often changes a share by 10 to 60% of itself, and typically moves a centre by 0.1 eV, or by 0.3 for an early metal's d and 0.7 for a metal's p."}, "notes": ["Our DFT code projects the states on free atoms' orbitals, made orthogonal by Löwdin's method, and our own script averages over energy, so counts and shares are approximate.", "A shell's centre is the mean energy of the middle 80% of its filled states, over all its element's atoms, and its marks are the means around their 10% and 90% points. Its count includes its share of the bonds, so a formally empty shell has one too.", "In our tests against measurement (in arXiv:1505.05245 and arXiv:2007.11150), r²SCAN put the d states of Zn and Cd 1.6 to 3.2 eV too high.", "Energies are from the Fermi level, and states are counted down to −12 eV, or −17 for La 5d and Zn 3d. A shell may have gaps between its marks, so its centre is a mean and needn't be a level. Weight in a distant band can pull a mark far out, and the centre too.", "Densities of states are of both spins, and are converged to about 5%, except beside narrow peaks and in dips. Those at the Fermi level are averaged over about 0.1 eV, so beside a steep edge they take in its tail.", "The rest of the states lies in shells that aren't named, such as most elements' outer s, or in no orbital, as between the atoms. Most metals' empty p shells aren't projected on, so their neighbours' counts and shares take in part of that weight.", "The d shell of La is wide enough to take in part of the neighbours' states, so its weight in the filled states and at the Fermi level can be too high.", "The f shell of La is empty in the free atom, so its count is mixed in from other states, and its weight in the filled states and at the Fermi level depends much on the projection."], "structure": {"cell": {"a": 10.156}, "sites": [["La", "24g", 0, 0.1821, 0.3095], ["Ni", "12e", 0.1266, 0, 0.5], ["Zn", "2a", 0, 0, 0]], "relaxed_in": "r²SCAN", "starting_structure": "a calculated one from the Alexandria database"}, "values": {"filled_shells": {"La 5d": {"electrons_per_atom": 2.3, "centre_eV": -1.56, "lower_mark_eV": -3.2, "upper_mark_eV": -0.3}, "La 4f": {"electrons_per_atom": 0.2, "centre_eV": -1.42, "lower_mark_eV": -2.7, "upper_mark_eV": -0.2}, "Ni 3d": {"electrons_per_atom": 8.8, "centre_eV": -2.14, "lower_mark_eV": -2.7, "upper_mark_eV": -1.4}, "Zn 3d": {"electrons_per_atom": 10.0, "centre_eV": -6.85, "lower_mark_eV": -6.9, "upper_mark_eV": -6.8}}, "states_at_the_fermi_level_per_eV_per_atom": 0.9, "mean_states_per_eV_per_atom_in_ranges_from_the_fermi_level": {"−1.5 to 0 eV": 0.89, "−0.3 to 0 eV": 0.68, "0 to 0.3 eV": 1.03, "0 to 1.5 eV": 1.27}, "shares_at_the_fermi_level_percent": {"La 5d": 67, "Ni 3d": 8, "La 4f": 7, "the rest": 17}, "states_at_the_fermi_level_per_eV_per_atom_of_its_element": {"La 5d": 0.96, "La 4f": 0.096, "Ni 3d": 0.24, "Zn 3d": 0.01}}, "ground_state": {"method": "r²SCAN", "program": "our DFT code", "energy_above_hull_meV_per_atom": 0, "magnetic_order": "none"}, "notes_on_the_results": {"notes": ["Within 1.5 eV of the Fermi level the density of states, per eV and atom and averaged over about 0.1 eV, is highest (1.67) at the upper end of that range. Within 1.5 eV of the Fermi level it is lowest (0.60) at −0.15 eV."]}, "run_times": {"this_property": ["Our DFT code, r²SCAN single point with density of states (19 atoms, 5×5×5 k-mesh, 9×9×9 k-mesh for the density of states): 43 s on 16 vCPUs (AMD EPYC)."]}}